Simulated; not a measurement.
{"formula": "SrAu7In2Si2", "space_group": "C2/m", "property": "optical response and colour of a metal", "method": {"name": "r²SCAN", "program": "dft", "known_error": "In our tests on 21 metals, its reflectance near 633 nm missed the measured one by 4 percentage points in the median, but by 19 to 28 in copper, TiN and AuAl₂, and in an earlier test by 38 in VN."}, "notes": ["The spectrum is that of independent particles, without local fields or spin–orbit coupling. The free electrons' damping isn't calculated, but taken as 0.1 eV. The transitions between bands are smeared by 0.1 eV, and their lifetimes, which would smooth peaks and dips, are left out.", "A reflectance is a flat surface's at normal incidence, and the colour is that of its mirror reflection in daylight. They and ε are means over polarisations. The film is free-standing and has that mean ε, and the sunlight is AM1.5G. The sphere is far smaller than the wavelength, and a value for a range is a mean over photon energy.", "r²SCAN puts the filled d bands of Au too high, so any transitions from them begin too low, in a true metal by some tenths of an eV.", "The lowest plasmon is taken as the first energy at which ε₁ rises through zero with an ε₂ under 2, or under 5 if that zero is sharp. The strongest peak of energy loss can lie far higher. Over 8 eV ε₁ often grazes zero, so the plasmon can be many eV wide, and another zero could have counted. Its energy hasn't been tested against measurement."], "values": {"unscreened_plasma_energy_of_free_electrons_eV": 4.42, "least_unscreened_plasma_energy_over_polarisations_eV": 3.5, "polarisation_of_plasmon_and_onset": "in the direction in which the crystal conducts best", "lowest_plasmon_eV": 11.35, "interband_onset_eV": null, "reflectance_percent": {"450 nm": 60, "550 nm": 63, "633 nm": 64, "650 nm": 64}, "permittivity_at_633_nm": {"ε1": -10, "ε2": 21}, "interband_ε2": {"0.5 eV": 63, "0.75 eV": 40, "1 eV": 35, "1.25 eV": 36, "1.5 eV": 33, "2 eV": 20, "3 eV": 10, "5 eV": 4.9}, "plasmonic_quality_−ε1/ε2_at_633_nm": 0.49, "colour_CIELAB": {"L*": 84, "a*": -1, "b*": 3, "C*": 3}, "sunlight_absorbed_by_an_opaque_piece_percent": 35, "daylight_through_a_10_nm_film_percent": 24, "width_of_hyperbolic_range_eV": 0.0, "absorption_of_a_small_sphere_in_water_um2_per_um3": {"400 to 700 nm": 17, "700 to 1350 nm": 4.4}, "mean_interband_ε2_from_800_to_2500_nm": 39}, "structure": {"cell": {"a": 6.848, "b": 6.972, "c": 11.023, "beta": 100.04}, "sites": [["Sr", "2a", 0, 0, 0], ["Au", "2b", 0, 0.5, 0], ["Au", "4i", 0.3628, 0, 0.5799], ["Au", "8j", 0.1152, 0.2977, 0.7793], ["In", "4i", 0.1061, 0, 0.3679], ["Si", "4i", 0.295, 0, 0.7942]], "relaxed_in": "r²SCAN", "starting_structure": "a calculated one from the Alexandria database"}, "ground_state": {"method": "r²SCAN", "program": "dft", "energy_above_hull_meV_per_atom": 82, "magnetic_order": "none"}, "notes_on_the_results": {"notes": ["The free electrons' plasma energy is 4.42 eV (5.3 nearly perpendicular to the bc plane, 4.3 along b and 3.5 at 5° from c). The plasmon is given for light polarised in the direction in which the crystal conducts best. That polarisation's ε₁ first rises through zero at 9.44 eV, but with an ε₂ of 2.1 that is too damped to count as a plasmon. With such a loss a zero counts only if its width is under a fifth of its energy, and this one's width is more than that energy. The lowest zero that is sharp, or has little loss, is the plasmon at 11.35 eV.", "For light polarised in the direction in which the crystal conducts best, the ε₂ of the transitions between bands is already over 1 at 0.3 eV, the lowest energy that is looked at, so no onset is given. A clear window, in which it stays under 1 just above the plasmon, is looked for only where the plasmon lies under 5 eV.", "At 633 nm, by axis, ε is −18 + 24i nearly perpendicular to the bc plane, −12 + 21i at 5° from c and −0.89 + 17i along b. Depending on the polarisation, the reflectance runs from 52 to 73%, a contrast of 20 points by the unrounded values.", "The absorption of a small sphere of it in water has no strong, clear peak between 0.5 and 5 eV, but rises to 92 μm² per μm³ by 5 eV. The sphere's plasmon needs ε₁ near −3.5 and a small ε₂.", "From 0.79 eV to 1.23 eV, ε₁ is negative for one polarisation and positive for another. But to count as hyperbolic it has to be larger in size than ε₂ in both, and no such range is 0.05 eV wide. Within that stretch it comes nearest at 1.08 eV, where ε is −14 + 43i at 33° from a and 5.8 + 45i at 23° from c."]}, "run_times": {"this_property": ["r²SCAN single point with independent-particle optics (12 atoms, 256 k-points, 128-point k-mesh for the optics, 170 bands, k·p interpolation between the k-points): 71 s on 16 vCPUs (AMD EPYC)."]}}